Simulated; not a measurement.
{"series": "N on C's site in different crystals", "what_changes": "the host, in order of its band gap", "about": "These values are gathered from the members' own records, and the series may have further members that aren't given here. A pair of members is compared in the methods that have both. The methods disagree on it if two put it in opposite orders, each by more than any stated margin, and it's otherwise too close to tell if one is within that margin. Signs are counted likewise. A percentage is null where the mean size is within the margin. Agreement between methods doesn't show that they're right.", "quantities": [{"quantity": "the donor level, at which it stops being positive, in eV below the conduction-band bottom", "methods_and_checks": ["Each member is one guest atom in a supercell at one k-point, corrected for the cell's size, and usually by a larger cell in r²SCAN, which in narrow gaps has four. With VASP its structures were searched for in PBEsol and relaxed in r²SCAN, with rVV10 where that is named. The hybrids HSE06 and DD-RSH-CAM, in our DFT code, start mainly from those and from each other's, and r²SCAN's levels are set against HSE06's band edges, so the three aren't independent. Spin–orbit coupling is left out. Where an element has several sites, members may be on different ones. A value that isn't settled is left out, and the members' own records have further doubts. On 104 measured levels r²SCAN was 14% of the gap off on average, which passed our mark. It missed on 3d metals on a site and in Ge. On 105 measured levels HSE06 was 13% of the gap off on average, which passed our mark. It missed on 3d metals on a site, on interstitials and in Ge. On 98 measured levels DD-RSH-CAM was 16% of the gap off on average, which passed our mark. It missed on 3d metals on a site, on interstitials, in Ge, on single acceptors, on interstitial hydrogen and on 3d metals. The tests of the method as it's run here weren't blind: the calculation, and our rules for which values count, were refined after results on those cases had been seen, though nothing was fitted to them. In earlier blind tests against measurement, all three passed our mark on hydrogen and missed it on single donors, and r²SCAN passed it on 3d metals and missed it on single acceptors. A level in the gap is never negative, so the tally of signs says nothing here."], "members": [{"member": "SiC (F-43m)", "note": "A hydrogen-like model gives it in each method.", "r²SCAN": 0.04, "HSE06": 0.04, "DD-RSH-CAM": 0.04}, {"member": "SiC (P6_3mc)", "note": "A hydrogen-like model gives it in each method.", "r²SCAN": 0.05, "HSE06": 0.05, "DD-RSH-CAM": 0.05}, {"member": "B4C (Cm)", "note": "It is (+1/−1) in each method.", "r²SCAN": 1.09, "HSE06": 1.17, "DD-RSH-CAM": 1.28}, {"member": "C (Fd-3m)", "r²SCAN": 1.92, "HSE06": 1.85, "DD-RSH-CAM": 1.95}], "agreement": {"margin": 0.05, "all methods": {"on_each_member's_sign": {"agree": 2, "disagree": 0, "too_close_to_tell": 2}, "on_each_pair's_order": {"agree": 5, "disagree": 0, "too_close_to_tell": 1}}, "HSE06 against r²SCAN": {"on_each_member's_sign": {"agree": 2, "disagree": 0, "too_close_to_tell": 2}, "on_each_pair's_order": {"agree": 5, "disagree": 0, "too_close_to_tell": 1}, "mean_difference": 0.0025, "mean_absolute_difference_as_percent_of_the_mean_size": 4.8, "mean_absolute_difference_in_changes_between_members_as_percent_of_their_mean_size": 6.7}, "DD-RSH-CAM against r²SCAN": {"on_each_member's_sign": {"agree": 2, "disagree": 0, "too_close_to_tell": 2}, "on_each_pair's_order": {"agree": 5, "disagree": 0, "too_close_to_tell": 1}, "mean_difference": 0.055, "mean_absolute_difference_as_percent_of_the_mean_size": 7.1, "mean_absolute_difference_in_changes_between_members_as_percent_of_their_mean_size": 9.0}}}, {"quantity": "the acceptor level, at which it turns negative, in eV above the valence-band top", "methods_and_checks": ["Each member is one guest atom in a supercell at one k-point, corrected for the cell's size, and usually by a larger cell in r²SCAN, which in narrow gaps has four. With VASP its structures were searched for in PBEsol and relaxed in r²SCAN, with rVV10 where that is named. The hybrids HSE06 and DD-RSH-CAM, in our DFT code, start mainly from those and from each other's, and r²SCAN's levels are set against HSE06's band edges, so the three aren't independent. Spin–orbit coupling is left out. Where an element has several sites, members may be on different ones. A value that isn't settled is left out, and the members' own records have further doubts. On 104 measured levels r²SCAN was 14% of the gap off on average, which passed our mark. It missed on 3d metals on a site and in Ge. On 105 measured levels HSE06 was 13% of the gap off on average, which passed our mark. It missed on 3d metals on a site, on interstitials and in Ge. On 98 measured levels DD-RSH-CAM was 16% of the gap off on average, which passed our mark. It missed on 3d metals on a site, on interstitials, in Ge, on single acceptors, on interstitial hydrogen and on 3d metals. The tests of the method as it's run here weren't blind: the calculation, and our rules for which values count, were refined after results on those cases had been seen, though nothing was fitted to them. In earlier blind tests against measurement, all three passed our mark on hydrogen and missed it on single donors, and r²SCAN passed it on 3d metals and missed it on single acceptors. A level in the gap is never negative, so the tally of signs says nothing here."], "members": [{"member": "SiC (F-43m)", "note": "None is counted, though there may be one, in each method."}, {"member": "SiC (P6_3mc)", "note": "None was found in each method."}, {"member": "B4C (Cm)", "note": "It is (+1/−1) in each method.", "r²SCAN": 2.7, "HSE06": 2.64, "DD-RSH-CAM": 2.73}, {"member": "C (Fd-3m)", "r²SCAN": 4.6, "HSE06": 4.55, "DD-RSH-CAM": 4.73}], "agreement": {"margin": 0.05, "all methods": {"on_each_member's_sign": {"agree": 2, "disagree": 0}, "on_each_pair's_order": {"agree": 1, "disagree": 0}}, "HSE06 against r²SCAN": {"on_each_member's_sign": {"agree": 2, "disagree": 0}, "on_each_pair's_order": {"agree": 1, "disagree": 0}, "mean_difference": -0.055, "mean_absolute_difference_as_percent_of_the_mean_size": 1.5, "mean_absolute_difference_in_changes_between_members_as_percent_of_their_mean_size": 0.5}, "DD-RSH-CAM against r²SCAN": {"on_each_member's_sign": {"agree": 2, "disagree": 0}, "on_each_pair's_order": {"agree": 1, "disagree": 0}, "mean_difference": 0.08, "mean_absolute_difference_as_percent_of_the_mean_size": 2.2, "mean_absolute_difference_in_changes_between_members_as_percent_of_their_mean_size": 5.3}}}, {"quantity": "formation energy from the elements at 0 K, with the Fermi level in mid-gap, in eV", "methods_and_checks": ["The guest comes from its element at 0 K, and any atom that it replaces returns to its own, so no compound limits their chemical potentials. The Fermi level is in the middle of HSE06's gap, and each method has its own lowest charge there. The elements have r²SCAN's structures and magnetic orders in each method, but for weak moments and moves worth under 0.05 eV, and any change that r²SCAN found in a larger supercell is added in each. Unless it's noted otherwise, the r²SCAN and rev-vdW-DF2 values are VASP's, shifted by our DFT code's difference from it on single points in r²SCAN. The HSE06 value comes from the same code and supercells as its levels, with no dispersion forces. The rev-vdW-DF2 value comes from single points in VASP on r²SCAN's structures and spins, at each charge within 0.5 eV of the lowest in r²SCAN. HSE06's and rev-vdW-DF2's formation energies haven't been checked against measurements."], "members": [{"member": "SiC (F-43m)", "r²SCAN": -1.77, "HSE06": -1.59, "rev-vdW-DF2": -1.76}, {"member": "SiC (P6_3mc)", "r²SCAN": -1.28, "HSE06": -1.1, "rev-vdW-DF2": -1.26}, {"member": "B4C (Cm)", "r²SCAN": -0.4, "HSE06": -0.28, "rev-vdW-DF2": -0.38}, {"member": "C (Fd-3m)", "r²SCAN": 3.04, "HSE06": 3.2, "rev-vdW-DF2": 2.99}], "agreement": {"margin": 0.1, "all methods": {"on_each_member's_sign": {"agree": 4, "disagree": 0}, "on_each_pair's_order": {"agree": 6, "disagree": 0}}, "HSE06 against r²SCAN": {"on_each_member's_sign": {"agree": 4, "disagree": 0}, "on_each_pair's_order": {"agree": 6, "disagree": 0}, "mean_difference": 0.16, "mean_absolute_difference_as_percent_of_the_mean_size": 9.9, "mean_absolute_difference_in_changes_between_members_as_percent_of_their_mean_size": 1.3}, "rev-vdW-DF2 against r²SCAN": {"on_each_member's_sign": {"agree": 4, "disagree": 0}, "on_each_pair's_order": {"agree": 6, "disagree": 0}, "mean_difference": 0.0, "mean_absolute_difference_as_percent_of_the_mean_size": 1.5, "mean_absolute_difference_in_changes_between_members_as_percent_of_their_mean_size": 1.4}}}]}